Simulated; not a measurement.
{"formula": "Na2TlYBr6", "space_group": "R3", "property": "orbital make-up of the electronic states", "method": {"name": "r²SCAN+rVV10, with Löwdin's projections of the states", "program": "our DFT code", "known_error": "In our tests on 61 crystals, our DFT code and VASP agreed within 0.05 eV on a centre and 1 point on a share nine times in ten, but another choice of orbitals often changes a share by 10 to 60% of itself, and typically moves a centre by 0.1 eV, or by 0.3 for an early metal's d and 0.7 for a metal's p."}, "notes": ["Our DFT code projects the states on free atoms' orbitals, made orthogonal by Löwdin's method, and our own script averages over energy, so counts and shares are approximate.", "A shell's centre is the mean energy of the middle 80% of its filled states, over all its element's atoms, and its marks are the means around their 10% and 90% points. Its count includes its share of the bonds, so a formally empty shell has one too.", "Energies are from the valence-band top, and states are counted down to −17 eV. A shell may have gaps between its marks, so its centre is a mean and needn't be a level. Weight in a distant band can pull a mark far out, and the centre too.", "The shares of the highest filled and the lowest empty state are means over any states that are degenerate with them. Those within 0.3 eV can differ, since a flatter band nearby can outweigh that state.", "The rest of the states lies in shells that aren't named, such as most elements' outer s, or in no orbital, as between the atoms. Most metals' empty p shells aren't projected on, so their neighbours' counts and shares take in part of that weight.", "The d shell of Y is wide enough to take in part of the neighbours' states, so its weight in the filled states can be too high.", "These states are calculated without spin–orbit coupling, which would split Br 4p and Tl 6p.", "The remaining notes are on the crystal's structure and ground state.", "The gap of a halide in r²SCAN+rVV10 is typically 25 to 35% too narrow, by our tests.", "With spin–orbit coupling a gap in r²SCAN+rVV10 is usually too narrow, so it needn't be nearer the real one than the gap without."], "values": {"filled_shells": {"Tl 6s": {"electrons_per_atom": 2.0, "centre_eV": -3.23, "lower_mark_eV": -4.3, "upper_mark_eV": -0.1}, "Tl 6p": {"electrons_per_atom": 0.8, "centre_eV": null, "lower_mark_eV": null, "upper_mark_eV": -1.1}, "Y 4d": {"electrons_per_atom": 1.6, "centre_eV": null, "lower_mark_eV": null, "upper_mark_eV": -1.3}, "Br 4p": {"electrons_per_atom": 5.5, "centre_eV": -1.6, "lower_mark_eV": -2.6, "upper_mark_eV": -0.7}}, "shares_within_0.3_eV_of_the_valence_band_top_percent": {"Br 4p": 73, "Tl 6s": 23, "Y 4d": 2, "the rest": 1}, "shares_within_0.3_eV_of_the_conduction_band_bottom_percent": {"Y 4d": 72, "Tl 6p": 14, "Br 4p": 7, "the rest": 7}, "shares_of_the_highest_filled_state_percent": {"Br 4p": 71, "Tl 6s": 25, "Y 4d": 2, "the rest": 2}, "shares_of_the_lowest_empty_state_percent": {"Y 4d": 69, "Tl 6p": 20, "Br 4p": 4, "the rest": 7}}, "structure": {"cell": {"a": 7.424, "c": 20.285}, "sites": [["Na", "3a", 0, 0, 0], ["Na", "3a", 0, 0, 0.4826], ["Tl", "3a", 0, 0, 0.1951], ["Y", "3a", 0, 0, 0.6744], ["Br", "9b", 0.0062, 0.3237, 0.7468], ["Br", "9b", 0.0171, 0.6106, 0.2528]], "relaxed_in": "r²SCAN+rVV10", "starting_structure": "a calculated one from the Alexandria database"}, "ground_state": {"method": "r²SCAN+rVV10", "program": "our DFT code", "energy_above_hull_meV_per_atom": 33, "magnetic_order": "none"}, "notes_on_the_results": {"notes": ["Part of Tl 6p lies far down, among the s bands, which pull its lower mark down to −13.8 eV, and can pull its centre too, which comes out at −3.90 eV, so neither is given as a value.", "Part of Y 4d lies far down, among the s bands, which pull its lower mark down to −13.0 eV, and can pull its centre too, which comes out at −3.12 eV, so neither is given as a value."]}, "run_times": {"this_property": ["Our DFT code, r²SCAN+rVV10 single point with density of states (10 atoms, 4×4×4 k-mesh, 9×9×9 k-mesh for the density of states): 47 s on 16 vCPUs (Intel Xeon)."]}}